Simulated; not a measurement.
{"series": "Sn through openings in graphene", "what_changes": "the opening", "about": "These values are gathered from the members' own records, and the series may have further members that aren't given here. A pair of members is compared in the methods that have both. The methods disagree on it if two put it in opposite orders, each by more than any stated margin, and it's otherwise too close to tell if one is within that margin. Signs are counted likewise. A percentage is null where the mean size is within the margin. Agreement between methods doesn't show that they're right.", "quantities": [{"quantity": "the barrier for one neutral atom to pass through, from where it lands on the upper face (0 where it falls into the opening; a low one can hide a deep trap, as it leaves out the energy to get away), in eV", "methods_and_checks": ["Plane-wave PAW DFT in our DFT code, on a neutral, free-standing sheet. r²SCAN+rVV10 (in TaS₂ and NbS₂, rev-vdW-DF2) relaxed the minima and paths, which the learned potential PET-MAD-S 1.6 proposed, and the other functionals are single points at its structures. The barriers are unchecked, as we found no measured one for a metal's passage through a known opening. Against related measurements, mostly on supported sheets or bulk crystals, r²SCAN+rVV10 missed two of our marks. Taking a top under the free atom's energy plus 0.3 eV as passable, it gave 4 of 5 reported outcomes (3 of them inferred with DFT's help), but not the only one that was blocked, Au at bilayer silica. For K on graphene it gave a binding 46% (0.46 eV) stronger, and a height just over 7% lower, than those on graphite, against marks of 25% and 7%. It met our marks on 6 bond lengths in graphene's holes (1.2% off on average; 4 are EXAFS fits of N-doped carbon powders) and on adatoms' sites and magnetism (5 of 6 right, but not Co's site). The search can miss a lower path or minimum. A second one, with other random starts and twice the effort, moved 5 of 58 random cases' barriers by over 0.1 eV: one down by 0.4 eV (53%), and four up by 8 to 14%. Another learned potential led DFT to a barrier over 0.1 eV lower in 2 of 27 (by 4 to 5%), and to such a deeper minimum in 1 of 28 (by 7% of its binding). Cells about twice as large moved 10 barriers by 0.05 eV on average (1.5% of their mean, but 45% of the smallest), and their binding energies by up to 7%, though the cases that depend most on the k-mesh weren't among them. In 4 cases VASP, on the same structures, differed by up to 0.02 eV in the barrier (at most 8%) and up to 0.13 eV in the binding energy (29% of that one)."], "members": [{"member": "a 21.8° tilt boundary of pentagons and heptagons", "r²SCAN+rVV10": 7.68, "HSE06+rVV10": 8.03, "rev-vdW-DF2": 7.61, "RPBE": 7.33}, {"member": "a Stone–Wales defect", "r²SCAN+rVV10": 6.32, "HSE06+rVV10": 6.53, "rev-vdW-DF2": 6.5, "RPBE": 6.55}, {"member": "no defect", "r²SCAN+rVV10": 10.75, "HSE06+rVV10": 11.06, "rev-vdW-DF2": 10.52, "RPBE": 10.35}, {"member": "a single C vacancy", "r²SCAN+rVV10": 4.48, "HSE06+rVV10": 4.13, "rev-vdW-DF2": 4.59, "RPBE": 4.8}, {"member": "a single C vacancy whose 3 rim atoms are replaced by N", "r²SCAN+rVV10": 5.42, "HSE06+rVV10": 5.52, "rev-vdW-DF2": 5.54, "RPBE": 5.37}, {"member": "a divacancy", "note": "A trap lies on the path, out of which the atom has to climb about 2.2 eV in r²SCAN+rVV10, more than the barrier from above. The highest hop stays outside the sheet, on one face, so the crossing itself is easier than the barrier. In r²SCAN+rVV10 the opening holds the atom 3.5 eV more tightly than the perfect sheet does, so getting away costs more than passing.", "r²SCAN+rVV10": 0.39, "HSE06+rVV10": 0.46, "rev-vdW-DF2": 0.42, "RPBE": 0.44}, {"member": "a divacancy rebuilt as three pentagons and three heptagons", "r²SCAN+rVV10": 7.35, "HSE06+rVV10": 7.62, "rev-vdW-DF2": 7.43, "RPBE": 7.45}, {"member": "a divacancy whose 4 rim atoms are replaced by N", "note": "In r²SCAN+rVV10 the opening holds the atom 4.9 eV more tightly than the perfect sheet does, so getting away costs more than passing.", "r²SCAN+rVV10": 3.31, "HSE06+rVV10": 3.17, "rev-vdW-DF2": 3.4, "RPBE": 3.59}, {"member": "a divacancy whose 4 rim atoms are replaced by N and O in turn", "r²SCAN+rVV10": 2.17, "HSE06+rVV10": 2.21, "rev-vdW-DF2": 2.24, "RPBE": 2.12}, {"member": "a divacancy whose 4 rim atoms are replaced by O", "r²SCAN+rVV10": 1.96, "HSE06+rVV10": 1.92, "rev-vdW-DF2": 1.87, "RPBE": 2.0}, {"member": "a divacancy whose 4 rim atoms each carry one H", "r²SCAN+rVV10": 2.89, "HSE06+rVV10": 2.9, "rev-vdW-DF2": 2.82, "RPBE": 2.57}, {"member": "a trivacancy", "note": "In r²SCAN+rVV10 the opening holds the atom 4.2 eV more tightly than the perfect sheet does, so getting away costs more than passing.", "r²SCAN+rVV10": 0.75, "HSE06+rVV10": 0.61, "rev-vdW-DF2": 1.0, "RPBE": 1.14}, {"member": "a four-atom hole (one C and its three neighbours)", "note": "In r²SCAN+rVV10 the opening holds the atom 1.9 eV more tightly than the perfect sheet does, so getting away costs more than passing. Another proposed path gave no reliable top, and could be lower.", "r²SCAN+rVV10": 1.64, "HSE06+rVV10": 1.46, "rev-vdW-DF2": 1.87, "RPBE": 2.11}, {"member": "a four-atom hole (one C and its three neighbours) whose 6 rim atoms each carry one H", "r²SCAN+rVV10": 1.52, "HSE06+rVV10": 1.53, "rev-vdW-DF2": 1.42, "RPBE": 1.35}, {"member": "a six-atom hole (one ring)", "note": "From above the atom relaxes as far as it does from below, so no barrier was found on the way in. What holds it back is the depth of its minimum. In r²SCAN+rVV10 the opening holds the atom 5.5 eV more tightly than the perfect sheet does, so getting away costs more than passing.", "r²SCAN+rVV10": 0.0}, {"member": "a six-atom hole (one ring) whose 6 rim atoms are replaced by N", "note": "From above the atom relaxes as far as it does from below, so no barrier was found on the way in. What holds it back is the depth of its minimum. In r²SCAN+rVV10 the opening holds the atom 4.2 eV more tightly than the perfect sheet does, so getting away costs more than passing.", "r²SCAN+rVV10": 0.0}, {"member": "a six-atom hole (one ring) whose 6 rim atoms are replaced by O", "note": "From above the atom relaxes as far as it does from below, so no barrier was found on the way in. What holds it back is the depth of its minimum. Another drop stopped further out, at a height of 2.5 Å and 0.2 eV higher in r²SCAN+rVV10, and the hop in from there wasn't climbed.", "r²SCAN+rVV10": 0.0}, {"member": "a six-atom hole (one ring) whose 6 rim atoms each carry one F", "note": "A trap lies on the path, out of which the atom has to climb about 3.3 eV in r²SCAN+rVV10, more than the barrier from above. The highest hop stays outside the sheet, on one face, so the crossing itself is easier than the barrier.", "r²SCAN+rVV10": 0.54, "HSE06+rVV10": 0.81, "rev-vdW-DF2": 0.56, "RPBE": 0.64}, {"member": "a six-atom hole (one ring) whose 6 rim atoms each carry one H", "r²SCAN+rVV10": 1.73, "HSE06+rVV10": 1.82, "rev-vdW-DF2": 1.71, "RPBE": 1.75}], "agreement": {"margin": 0.1, "all methods": {"on_each_member's_sign": {"agree": 16, "disagree": 0}, "on_each_pair's_order": {"agree": 113, "disagree": 4, "too_close_to_tell": 3}}, "HSE06+rVV10 against r²SCAN+rVV10": {"on_each_member's_sign": {"agree": 16, "disagree": 0}, "on_each_pair's_order": {"agree": 116, "disagree": 1, "too_close_to_tell": 3}, "mean_difference": 0.055, "mean_absolute_difference_as_percent_of_the_mean_size": 4.4, "mean_absolute_difference_in_changes_between_members_as_percent_of_their_mean_size": 6.7}, "rev-vdW-DF2 against r²SCAN+rVV10": {"on_each_member's_sign": {"agree": 16, "disagree": 0}, "on_each_pair's_order": {"agree": 118, "disagree": 0, "too_close_to_tell": 2}, "mean_difference": 0.0375, "mean_absolute_difference_as_percent_of_the_mean_size": 3.0, "mean_absolute_difference_in_changes_between_members_as_percent_of_their_mean_size": 4.4}, "RPBE against r²SCAN+rVV10": {"on_each_member's_sign": {"agree": 16, "disagree": 0}, "on_each_pair's_order": {"agree": 116, "disagree": 2, "too_close_to_tell": 2}, "mean_difference": 0.0412, "mean_absolute_difference_as_percent_of_the_mean_size": 5.7, "mean_absolute_difference_in_changes_between_members_as_percent_of_their_mean_size": 9.0}}}, {"quantity": "the atom's binding energy in the deepest minimum that was found at the opening with the sheet's atoms in their places, from the free atom (positive where it binds), in eV", "methods_and_checks": ["Plane-wave PAW DFT in our DFT code, on a neutral, free-standing sheet. r²SCAN+rVV10 (in TaS₂ and NbS₂, rev-vdW-DF2) relaxed the minima and paths, which the learned potential PET-MAD-S 1.6 proposed, and the other functionals are single points at its structures. The barriers are unchecked, as we found no measured one for a metal's passage through a known opening. Against related measurements, mostly on supported sheets or bulk crystals, r²SCAN+rVV10 missed two of our marks. Taking a top under the free atom's energy plus 0.3 eV as passable, it gave 4 of 5 reported outcomes (3 of them inferred with DFT's help), but not the only one that was blocked, Au at bilayer silica. For K on graphene it gave a binding 46% (0.46 eV) stronger, and a height just over 7% lower, than those on graphite, against marks of 25% and 7%. It met our marks on 6 bond lengths in graphene's holes (1.2% off on average; 4 are EXAFS fits of N-doped carbon powders) and on adatoms' sites and magnetism (5 of 6 right, but not Co's site). The search can miss a lower path or minimum. A second one, with other random starts and twice the effort, moved 5 of 58 random cases' barriers by over 0.1 eV: one down by 0.4 eV (53%), and four up by 8 to 14%. Another learned potential led DFT to a barrier over 0.1 eV lower in 2 of 27 (by 4 to 5%), and to such a deeper minimum in 1 of 28 (by 7% of its binding). Cells about twice as large moved 10 barriers by 0.05 eV on average (1.5% of their mean, but 45% of the smallest), and their binding energies by up to 7%, though the cases that depend most on the k-mesh weren't among them. In 4 cases VASP, on the same structures, differed by up to 0.02 eV in the barrier (at most 8%) and up to 0.13 eV in the binding energy (29% of that one)."], "members": [{"member": "a 21.8° tilt boundary of pentagons and heptagons", "r²SCAN+rVV10": 0.88, "HSE06+rVV10": 0.91, "rev-vdW-DF2": 0.97, "RPBE": 0.42}, {"member": "a Stone–Wales defect", "r²SCAN+rVV10": 1.22, "HSE06+rVV10": 1.3, "rev-vdW-DF2": 1.37, "RPBE": 0.72}, {"member": "no defect", "r²SCAN+rVV10": 0.46, "HSE06+rVV10": 0.46, "rev-vdW-DF2": 0.47, "RPBE": -0.03}, {"member": "a single C vacancy", "r²SCAN+rVV10": 4.62, "HSE06+rVV10": 4.82, "rev-vdW-DF2": 4.66, "RPBE": 3.97}, {"member": "a single C vacancy whose 3 rim atoms are replaced by N", "r²SCAN+rVV10": 4.57, "HSE06+rVV10": 4.57, "rev-vdW-DF2": 4.5, "RPBE": 3.59}, {"member": "a divacancy", "r²SCAN+rVV10": 3.98, "HSE06+rVV10": 4.25, "rev-vdW-DF2": 3.32, "RPBE": 2.27}, {"member": "a divacancy rebuilt as three pentagons and three heptagons", "r²SCAN+rVV10": 2.4, "HSE06+rVV10": 2.69, "rev-vdW-DF2": 2.37, "RPBE": 1.67}, {"member": "a divacancy whose 4 rim atoms are replaced by N", "r²SCAN+rVV10": 5.36, "HSE06+rVV10": 5.29, "rev-vdW-DF2": 5.22, "RPBE": 4.25}, {"member": "a divacancy whose 4 rim atoms are replaced by N and O in turn", "r²SCAN+rVV10": 2.69, "HSE06+rVV10": 2.65, "rev-vdW-DF2": 2.59, "RPBE": 1.6}, {"member": "a divacancy whose 4 rim atoms are replaced by O", "note": "In its deepest minimum the guest has opened a bond of the sheet, and pushed one O 2.1 Å from its site. That minimum still counts, as each atom keeps at least half of its bonds.", "r²SCAN+rVV10": 1.18, "HSE06+rVV10": 1.03, "rev-vdW-DF2": 1.18, "RPBE": 0.51}, {"member": "a divacancy whose 4 rim atoms each carry one H", "r²SCAN+rVV10": 1.16, "HSE06+rVV10": 1.31, "rev-vdW-DF2": 1.2, "RPBE": 0.41}, {"member": "a trivacancy", "r²SCAN+rVV10": 4.62, "HSE06+rVV10": 4.75, "rev-vdW-DF2": 4.45, "RPBE": 3.52}, {"member": "a four-atom hole (one C and its three neighbours)", "note": "Another proposed path gave no reliable top, and could be lower.", "r²SCAN+rVV10": 2.37, "HSE06+rVV10": 2.44, "rev-vdW-DF2": 2.12, "RPBE": 1.24}, {"member": "a four-atom hole (one C and its three neighbours) whose 6 rim atoms each carry one H", "r²SCAN+rVV10": 1.53, "HSE06+rVV10": 1.7, "rev-vdW-DF2": 1.73, "RPBE": 0.95}, {"member": "a six-atom hole (one ring)", "r²SCAN+rVV10": 5.97, "HSE06+rVV10": 6.25, "rev-vdW-DF2": 6.38, "RPBE": 5.55}, {"member": "a six-atom hole (one ring) whose 6 rim atoms are replaced by N", "r²SCAN+rVV10": 4.62, "HSE06+rVV10": 4.51, "rev-vdW-DF2": 4.74, "RPBE": 3.85}, {"member": "a six-atom hole (one ring) whose 6 rim atoms are replaced by O", "r²SCAN+rVV10": 0.62, "HSE06+rVV10": 0.54, "rev-vdW-DF2": 0.7, "RPBE": -0.12}, {"member": "a six-atom hole (one ring) whose 6 rim atoms each carry one F", "note": "In r²SCAN+rVV10 a minimum with an atom of the sheet out of its place lies 2.74 eV deeper.", "r²SCAN+rVV10": 0.47, "HSE06+rVV10": 0.46, "rev-vdW-DF2": 0.61, "RPBE": -0.05}, {"member": "a six-atom hole (one ring) whose 6 rim atoms each carry one H", "r²SCAN+rVV10": 1.29, "HSE06+rVV10": 1.32, "rev-vdW-DF2": 1.39, "RPBE": 0.74}], "agreement": {"margin": 0.1, "all methods": {"on_each_member's_sign": {"agree": 16, "disagree": 1, "too_close_to_tell": 2}, "on_each_pair's_order": {"agree": 153, "disagree": 1, "too_close_to_tell": 17}}, "HSE06+rVV10 against r²SCAN+rVV10": {"on_each_member's_sign": {"agree": 19, "disagree": 0}, "on_each_pair's_order": {"agree": 155, "disagree": 0, "too_close_to_tell": 16}, "mean_difference": 0.0653, "mean_absolute_difference_as_percent_of_the_mean_size": 4.3, "mean_absolute_difference_in_changes_between_members_as_percent_of_their_mean_size": 7.4}, "rev-vdW-DF2 against r²SCAN+rVV10": {"on_each_member's_sign": {"agree": 19, "disagree": 0}, "on_each_pair's_order": {"agree": 158, "disagree": 0, "too_close_to_tell": 13}, "mean_difference": -0.00211, "mean_absolute_difference_as_percent_of_the_mean_size": 5.6, "mean_absolute_difference_in_changes_between_members_as_percent_of_their_mean_size": 10.7}, "RPBE against r²SCAN+rVV10": {"on_each_member's_sign": {"agree": 16, "disagree": 1, "too_close_to_tell": 2}, "on_each_pair's_order": {"agree": 154, "disagree": 0, "too_close_to_tell": 17}, "mean_difference": -0.787, "mean_absolute_difference_as_percent_of_the_mean_size": 29.9, "mean_absolute_difference_in_changes_between_members_as_percent_of_their_mean_size": 16.7}}}]}